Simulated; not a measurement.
{"material": "amorphous Cu₆₃N₁₆Ti₁₄Ni₇", "family": "amorphous metals", "design": {"base": "Cu", "second": "Ti", "second_percent": 14, "third": "N", "third_percent": 16, "fourth": "Ni", "fourth_percent": 7}, "nominal_atomic_percent": {"Cu": 63.0, "N": 16.0, "Ni": 7.0, "Ti": 14.0}, "method": "One cell of this glass, which learned potentials quenched from the melt and DFT then relaxed. One cell's values scatter about the glass's. Where there is nitrogen, springs keep its atoms from pairing while a cell is hot, so a real melt might lose that nitrogen as gas. So fast a quench leaves more disorder than a real glass has, and the composition may really crystallise or unmix. VASP then calculated the cells in r²SCAN at one k-point, without spin. A cell counts as relaxed if no force is over 0.15 eV/Å. A learned potential proposes how the ions follow a strain, and directions in which it slides are pinned. That can leave one cell's modulus a fifth too high. The moduli are Voigt's averages, an upper bound. Neighbours are counted within the mean of their solid-angle shells (but within 0.4 Å of the sum of their covalent radii for a pair with N), and their means are over the atoms. The mean bond length is over all those pairs. The check against measurements used each kind of bond's median instead, and not this mean. The formation energy is from the elements' crystals and molecules, whose runs had their own cutoff and k-meshes, with no correction.", "check_against_measurements": {"summary": "Against measurements on amorphous metals, this method's mean error, and its root-mean-square error in a change, were: density 3% high and 9% (31 cases); Young's modulus 9% low and 17% (58 cases, and 2 with no value). Over amorphous materials of all sorts, they were 1% high and 2% for 50 bond lengths, and 1% high and 13% for 53 coordination numbers. No formation energy or thermal conductivity was compared. Magnetisations were compared almost only for alloys rich in Fe, Co and Ni. The spins start parallel, so a dilute alloy can keep a moment here and really be no ferromagnet, as Co₄₅Y₅₅ did, with 0.12 T.", "properties": {"density": {"bar": "missed, with an error in a change of 9%, against a bar of 5.5% and 80% for predicting no change", "least_change_taken_as_resolved": "10%"}, "Young's modulus": {"bar": "missed, with an error in a change of 17% (20% among films), against a bar of 11% and 81% for predicting no change", "least_change_taken_as_resolved": "22%"}}}, "caution": "Some of these results are doubtful; see the notes after them.", "atoms_in_the_cell": {"Cu": 62, "N": 16, "Ni": 7, "Ti": 14}, "density_g_per_cm3": 7.487, "youngs_modulus_gpa": null, "mean_coordination": 10.646, "mean_bond_length_angstrom": 2.546, "formation_energy_ev_per_atom": -0.246, "bulk_modulus_gpa": null, "shear_modulus_gpa": null, "failures": [], "structure_from_the_learned_potential": {"cubic_cell_side_angstrom": 10.542, "positions_angstrom": {"Cu": [[5.488, 1.519, 1.607], [0.853, 7.795, 6.039], [2.438, 1.812, 5.097], [7.311, 4.198, 3.778], [6.977, 2.946, 6.18], [4.534, 6.84, 8.652], [5.542, 3.006, 8.171], [1.346, 8.022, 8.396], [4.729, 2.126, 5.776], [2.307, 7.924, 3.979], [4.049, 10.485, 6.457], [1.515, 5.697, 5.052], [9.776, 9.546, 4.934], [3.26, 8.269, 6.923], [3.393, 4.143, 6.323], [8.243, 0.843, 5.783], [2.934, 3.962, 3.853], [9.375, 3.249, 6.484], [9.328, 4.148, 2.536], [6.186, 0.82, 7.288], [9.659, 5.122, 4.833], [7.659, 5.271, 6.1], [8.168, 6.33, 2.902], [2.929, 2.089, 7.508], [3.334, 8.673, 9.603], [10.252, 7.31, 3.909], [3.101, 4.435, 1.326], [1.112, 3.827, 6.652], [0.459, 1.834, 7.974], [2.659, 6.32, 10.174], [0.127, 1.327, 5.624], [1.758, 10.019, 5.751], [7.874, 4.012, 8.239], [4.706, 8.433, 4.152], [4.129, 5.924, 3.138], [6.344, 1.867, 3.967], [4.174, 0.451, 3.961], [6.18, 10.177, 5.141], [8.178, 0.269, 3.438], [3.535, 7.638, 1.612], [5.476, 5.261, 7.098], [2.177, 10.336, 8.162], [5.155, 3.688, 2.527], [7.549, 8.428, 4.15], [4.921, 5.927, 0.711], [8.391, 1.554, 8.086], [6.245, 6.353, 4.436], [7.747, 2.344, 2.023], [0.646, 3.347, 4.275], [2.295, 5.991, 7.453], [6.006, 7.435, 2.316], [8.91, 2.509, 4.23], [3.835, 6.403, 5.449], [6.944, 6.948, 8.343], [10.365, 10.052, 7.314], [6.156, 5.007, 9.529], [3.571, 4.457, 8.864], [6.054, 9.891, 2.608], [7.059, 4.659, 1.26], [5.532, 8.435, 0.015], [5.722, 7.736, 6.275], [5.23, 4.26, 4.864]], "N": [[10.413, 9.542, 0.308], [5.505, 10.426, 0.514], [8.701, 7.559, 7.763], [9.343, 4.788, 9.261], [0.083, 4.477, 1.146], [10.535, 7.197, 1.904], [8.635, 10.178, 8.599], [7.891, 8.723, 0.339], [1.604, 1.238, 1.75], [9.944, 10.327, 2.756], [8.504, 1.563, 0.394], [0.19, 7.073, 9.627], [2.229, 9.053, 2.233], [2.916, 0.05, 10.115], [0.431, 1.933, 9.875], [3.815, 2.47, 9.288]], "Ni": [[1.04, 3.076, 1.85], [8.924, 7.339, 5.893], [7.419, 6.923, 0.42], [7.078, 2.55, 10.132], [5.402, 9.182, 8.096], [4.842, 3.294, 0.11], [3.197, 2.039, 2.39]], "Ti": [[9.641, 3.213, 10.33], [7.394, 10.536, 10.241], [9.288, 8.55, 9.465], [1.141, 8.218, 0.668], [1.099, 5.604, 2.45], [3.588, 10.242, 1.356], [10.257, 0.782, 0.956], [7.757, 9.223, 7.187], [4.656, 0.678, 9.424], [2.257, 1.899, 10.4], [9.982, 6.071, 8.009], [9.693, 5.976, 0.345], [9.158, 8.738, 1.873], [1.271, 10.488, 3.192]]}}, "structure_relaxed_by_dft": {"cubic_cell_side_angstrom": 10.517, "positions_angstrom": {"Cu": [[5.479, 1.523, 1.57], [0.832, 7.826, 6.022], [2.465, 1.827, 5.072], [7.335, 4.174, 3.787], [6.97, 2.932, 6.162], [4.477, 6.8, 8.663], [5.5, 3.002, 8.139], [1.319, 8.062, 8.356], [4.75, 2.098, 5.804], [2.307, 7.882, 3.97], [4.056, 10.498, 6.555], [1.472, 5.709, 5.069], [9.743, 9.541, 4.871], [3.263, 8.271, 6.938], [3.388, 4.137, 6.321], [8.212, 0.869, 5.707], [2.91, 3.994, 3.836], [9.371, 3.268, 6.396], [9.33, 4.161, 2.504], [6.242, 0.811, 7.363], [9.614, 5.121, 4.758], [7.67, 5.242, 6.109], [8.155, 6.322, 2.859], [2.919, 2.1, 7.502], [3.317, 8.654, 9.593], [10.236, 7.312, 3.871], [3.095, 4.377, 1.326], [1.123, 3.862, 6.755], [0.464, 1.883, 8.009], [2.556, 6.269, 10.159], [0.158, 1.348, 5.649], [1.806, 10.008, 5.743], [7.9, 3.972, 8.207], [4.713, 8.396, 4.126], [4.139, 5.918, 3.112], [6.307, 1.856, 3.937], [4.119, 0.346, 4.023], [6.156, 10.148, 5.167], [8.125, 0.263, 3.354], [3.491, 7.613, 1.586], [5.471, 5.264, 7.084], [2.144, 10.348, 8.192], [5.147, 3.672, 2.526], [7.514, 8.414, 4.144], [4.877, 5.92, 0.65], [8.475, 1.551, 8.035], [6.247, 6.324, 4.439], [7.72, 2.36, 1.985], [0.658, 3.372, 4.324], [2.286, 6.012, 7.454], [5.994, 7.412, 2.291], [8.965, 2.444, 4.107], [3.821, 6.394, 5.423], [6.87, 7.026, 8.393], [10.361, 10.03, 7.283], [6.162, 4.979, 9.479], [3.48, 4.414, 8.854], [6.006, 9.882, 2.613], [7.051, 4.618, 1.237], [5.522, 8.401, 0.052], [5.703, 7.71, 6.27], [5.221, 4.228, 4.852]], "N": [[10.292, 9.529, 0.299], [5.507, 10.382, 0.508], [8.655, 7.484, 7.7], [9.322, 4.785, 9.255], [0.143, 4.469, 1.144], [10.458, 7.208, 1.896], [8.65, 10.154, 8.498], [7.829, 8.655, 0.23], [1.6, 1.262, 1.765], [9.926, 10.241, 2.814], [8.439, 1.518, 0.373], [0.224, 7.062, 9.572], [2.203, 9.022, 2.262], [2.874, 0.032, 10.14], [0.403, 1.885, 9.892], [3.816, 2.473, 9.272]], "Ni": [[1.062, 3.074, 1.913], [8.923, 7.272, 5.839], [7.413, 6.859, 0.41], [7.077, 2.574, 10.058], [5.416, 9.154, 8.086], [4.837, 3.305, 0.102], [3.206, 1.986, 2.491]], "Ti": [[9.601, 3.21, 10.364], [7.387, 10.489, 10.145], [9.286, 8.536, 9.379], [1.12, 8.253, 0.659], [1.126, 5.662, 2.397], [3.596, 10.191, 1.378], [10.2, 0.778, 1.012], [7.791, 9.173, 7.079], [4.613, 0.66, 9.402], [2.232, 1.893, 10.418], [9.991, 6.032, 7.981], [9.714, 5.955, 0.326], [9.049, 8.717, 1.817], [1.279, 10.473, 3.203]]}}, "notes_on_the_results": {"known_limit": "A later test found that the cells of amorphous Cu₆₃N₁₆Ti₁₄Ni₇ have partly unmixed. On average, Cu is 90% of the atoms in a cell's richer half and 38% in the other, where a random mix would give about 71% and 55%. The means over the cells may therefore depend on their size, and needn't be a uniform film's.", "why_null": "Values of youngs_modulus_gpa, bulk_modulus_gpa and shear_modulus_gpa that aren't known to be sound are left out."}, "run_times": ["melt and quench on the learned potential PET-MAD-S 1.6, 6 runs (99 to 101 atoms): 5,612 to 10,035 s each on 4 vCPUs (AMD EPYC, Intel Xeon).", "r²SCAN relaxation in VASP, 6 runs (99 to 101 atoms): 578 to 4,506 s each on 16 vCPUs (AMD EPYC, Intel Xeon).", "r²SCAN elastic constants in VASP, 6 runs (99 to 101 atoms): 1,457 to 2,183 s each on 16 vCPUs (AMD EPYC, Intel Xeon)."]}